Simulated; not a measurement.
{"formula": "SnB4S7", "space_group": "Pmn2_1", "property": "spin–orbit splittings at the band edges", "method": {"name": "r²SCAN with spin–orbit coupling", "program": "dft", "known_error": "In our tests on 11 semiconductors with no atom heavier than tellurium, r²SCAN's split-off energies were typically 5% under the measured ones (in Carrier and Wei, arXiv:cond-mat/0403409), while its gaps are usually too narrow, and its spin splittings have had only one test against measurement (Sakano et al., arXiv:1205.3005)."}, "notes": ["The bands, and so the gap, were made self-consistent with spin–orbit coupling, with no atom moved.", "Coordinates of k are in the reciprocal axes of the conventional cell.", "The remaining notes are on the crystal's structure and ground state.", "The gap in r²SCAN is typically 20 to 30% too narrow, by our tests."], "values": {"r²SCAN_gap_without_the_coupling_eV": 2.5, "r²SCAN_gap_with_the_coupling_eV": 2.45, "valence_top_at": "near k = (0, 0.49, 0)", "conduction_bottom_at": "zone-boundary point k = (0.5, 0.5, 0.5)", "valence_spin_splitting_meV": 1, "valence_spin_splitting_coefficient_α_eV_Å": 0.09, "conduction_spin_splitting_meV": 0, "conduction_spin_splitting_coefficient_α_eV_Å": "under 0.05"}, "structure": {"cell": {"a": 13.356, "b": 5.501, "c": 5.325}, "sites": [["Sn", "2a", 0, 0.1235, 0], ["B", "4b", 0.1255, 0.6625, 0.2737], ["B", "4b", 0.2485, 0.1706, 0.2945], ["S", "2a", 0, 0.811, 0.389], ["S", "4b", 0.1277, 0.3321, 0.3819], ["S", "4b", 0.1281, 0.7093, 0.9174], ["S", "4b", 0.2388, 0.8371, 0.4178]], "relaxed_in": "r²SCAN", "starting_structure": "a calculated one from the Alexandria database"}, "ground_state": {"method": "r²SCAN", "program": "dft", "energy_above_hull_meV_per_atom": 10, "magnetic_order": "none"}, "notes_on_the_results": {"notes": ["Without the coupling, neither edge is a threefold level that lies clear of the other bands, so no split-off energy is given.", "Spins at the valence edge: the band's two branches lie 1.1 meV apart. The edge lies 0.006 Å⁻¹ from the zone-boundary point k = (0, 0.5, 0), where time reversal makes them meet, and under 1 meV higher than the band there. Near that point they part by 2αk, with a linear coefficient α of 0.09 eV Å along [0 1 0] and next to nothing across it. The spins circle round the point at right angles to k, in Rashba's pattern. Their component along any one axis makes up at most 83% of their squared length, with each direction of k weighted by its splitting squared.", "Spins at the conduction edge: the band's two branches lie within 1 meV of each other. Near the zone-boundary point k = (0.5, 0.5, 0.5) they have no splitting that is linear in k, or one with a coefficient under 0.05 eV Å."]}, "run_times": {"this_property": ["r²SCAN+SOC single point with band energies (24 atoms, 24 k-points, with a search for the band edges): 11 min on 16 vCPUs (Intel Xeon)."]}}